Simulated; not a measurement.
{"formula": "TiNiPd3", "space_group": "C2/m", "property": "Bader charges", "method": {"name": "r²SCAN, with Bader's analysis of the density", "program": "our DFT code", "known_error": "In our tests on over 100 crystals, our DFT code's and VASP's mean charges of an element differed by 0.01 e in the median, and by about 0.3 e at most, in perchlorates, where our DFT code's match a calculation with all the electrons."}, "notes": ["Sites are numbered by element in the order of the structure's list, and are given only where an element's atoms differ by 0.05 e or more.", "A Bader charge is not an oxidation state: in a salt it's usually smaller, and in an alloy it also counts how the atoms share the space.", "Our own script averages the atoms' charges, and gives any maximum of the density on a bond between two like atoms of a non-metal or metalloid to those atoms.", "Electrons between the atoms, as in an electride, count as an atom's unless the density has a maximum there."], "structure": {"cell": {"a": 14.033, "b": 3.716, "c": 5.512, "beta": 102.04}, "sites": [["Ti", "4i", 0.1123, 0, 0.0375], ["Ni", "4i", 0.2971, 0, 0.1446], ["Pd", "4i", 0.1047, 0, 0.561], ["Pd", "4i", 0.3012, 0, 0.6696], ["Pd", "4i", 0.4981, 0, 0.2414]], "relaxed_in": "r²SCAN", "starting_structure": "a calculated one from the Alexandria database"}, "values": {"mean_charges_e": {"Ti": 1.52, "Ni": -0.19, "Pd": -0.44}, "charges_of_unlike_sites_e": {"Pd1": -0.33, "Pd2": -0.42, "Pd3": -0.59}, "mean_basin_volumes_Å3": {"Ti": 9.5, "Ni": 12.2, "Pd": 16.2}}, "ground_state": {"method": "r²SCAN", "program": "our DFT code", "energy_above_hull_meV_per_atom": 97, "magnetic_order": "none"}, "run_times": {"this_property": ["Our DFT code, r²SCAN single point with Bader charges (10 atoms, 675 k-points): 30 s on 16 vCPUs (Intel Xeon)."]}}